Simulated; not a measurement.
{"formula": "NiIr", "space_group": "Pmmn", "property": "relaxed structure and formation energy", "method": {"name": "r²SCAN", "program": "our DFT code", "known_error": "On magnetic metals in our tests, it missed measured formation enthalpies by 0.08 eV per atom and volumes by 2% on average. Its competing phases and elements may have used any of our builds. Put on one zero, their energies agreed within 0.13 meV per atom in nine of ten, but about one magnetic run in fifty ended in another state."}, "notes": ["A learned potential took the relaxation's first steps, and DFT finished it. No distortion of lower symmetry was looked for, except any that an order of spins or orbitals brings, so the crystal may be unstable against one.", "The values with spin–orbit coupling rest on a further run, with no atom moved and the spins started along c. All the others leave it out. In our tests on six compounds, our DFT code and VASP differed by 0.01 eV per atom on average in the coupling's effect on the formation energy.", "The hull is built from a list of measured and predicted phases of these elements, in the same method. Most of those were relaxed by a learned potential and then loosely by DFT, which in a few left the potential's cell as it was.", "In our tests the cohesive energies of 22 transition metals missed by 0.4 eV per atom on average, and a compound carries its elements' errors in proportion.", "The states at the Fermi level are averaged over about 0.1 eV.", "The formation energy is relative to ferromagnetic fcc Ni and fcc Ir.", "r²SCAN can give a metal moments that are too large, or that the real one lacks, and can choose the wrong order."], "structure": {"origin_choice": 2, "cell": {"a": 2.659, "b": 4.292, "c": 4.412}, "sites": [["Ni", "2a", 0.25, 0.25, 0.0818], ["Ir", "2b", 0.25, 0.75, 0.4135]], "relaxed_in": "r²SCAN", "before_relaxation": {"source": "a calculated one from the Alexandria database", "space_group": "Pmmn", "origin_choice": 2, "cell": {"a": 2.683, "b": 4.306, "c": 4.466}, "sites": [["Ni", "2a", 0.25, 0.25, 0.0819], ["Ir", "2b", 0.25, 0.75, 0.4118]]}}, "values": {"formation_energy_eV_per_atom": 0.035, "energy_above_hull_meV_per_atom": 56, "cohesive_energy_eV_per_atom": 5.85, "band_gap_eV": 0.0, "states_at_fermi_level_per_eV_per_atom": 1.02, "unenhanced_sommerfeld_coefficient_mJ_per_K2_per_mol_of_atoms": 2.41, "density_g_per_cm3": 16.55, "volume_Å3_per_atom": 12.59, "magnetic_order": "antiferromagnetic", "kind_of_order_is_decided_in_this_method": true, "net_moment_μB_per_formula_unit": 0.0, "formation_energy_with_spin_orbit_eV_per_atom": 0.024, "band_gap_with_spin_orbit_eV": 0.0, "states_at_fermi_level_with_spin_orbit_per_eV_per_atom": 1.03, "dimensions_of_bonding": 3, "is_polar": false, "nearest_neighbours_Å": {"Ni–Ir": 2.56}, "neighbours": {"Ni": "6 Ir (2 at 2.56, 2 at 2.59 and 2 at 2.60 Å) and 6 Ni (4 at 2.63 and 2 at 2.66 Å) [anticuboctahedron]", "Ir": "6 Ni (2 at 2.56, 2 at 2.59 and 2 at 2.60 Å) and 6 Ir (4 at 2.64 and 2 at 2.66 Å) [anticuboctahedron]"}, "lowest_mixture_of_other_formulas": [{"formula": "NiIr2", "space_group": "Immm", "share_of_atoms": 0.75, "formation_energy_eV_per_atom": -0.007, "structure_is_from": "Alexandria"}, {"formula": "Ni", "share_of_atoms": 0.25}], "energy_above_that_mixture_meV_per_atom": 40}, "notes_on_the_results": {"notes": ["The crystal lies 56 meV per atom above another structure of this formula, one from Alexandria in space group I4_1/amd. That structure has a formation energy of −0.021 eV per atom and 12.4 Å³ per atom, and is listed with 4 atoms in its primitive cell. On its own mesh of k-points, that structure's gap is zero in r²SCAN."]}, "run_times": {"relaxation_and_ground_state": ["The learned potential PET-OMat, first guess at the structure, which DFT may not use (4 atoms): 12 s on 4 vCPUs (AMD EPYC).", "Our DFT code, r²SCAN single point, 15 runs: from 6 s (4 atoms, 600 k-points, light settings) to 53 s (8 atoms, 7×7×7 k-mesh, spin-polarised, light settings) on 4 vCPUs (Intel Xeon), summing to 5.2 min.", "Our DFT code, r²SCAN single point (8 atoms, 2,160 k-points, spin-polarised): 44 s on 16 vCPUs (Intel Xeon).", "Our DFT code, r²SCAN relaxation, 4 runs (spin-polarised): from 12 s (8 atoms, 360 k-points, 5 steps) to 55 s (4 atoms, 4,114 k-points, 6 steps) on 16 vCPUs (Intel Xeon), summing to 2.1 min.", "Our DFT code, r²SCAN single point with band energies (8 atoms, 2,160 k-points, bands at 372 k-points, spin-polarised): 39 s on 16 vCPUs (Intel Xeon).", "Our DFT code, r²SCAN single point with density of states (8 atoms, 216 k-points, 1,728-point k-mesh for the density of states, spin-polarised): 18 s on 16 vCPUs (Intel Xeon).", "Our DFT code, r²SCAN+SOC single point with density of states (8 atoms, 216 k-points, 1,728-point k-mesh for the density of states): 52 s on 16 vCPUs (Intel Xeon).", "Together these used 96 vCPU-minutes."]}}